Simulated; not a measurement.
{"formula": "YAg5Al7", "space_group": "Imm2", "property": "optical response and colour of a metal", "method": {"name": "r²SCAN", "program": "dft", "known_error": "In our tests on 21 metals, its reflectance near 633 nm missed the measured one by 4 percentage points in the median, but by 19 to 28 in copper, TiN and AuAl₂, and in an earlier test by 38 in VN."}, "notes": ["The spectrum is that of independent particles, without local fields or spin–orbit coupling. The free electrons' damping isn't calculated, but taken as 0.1 eV. The transitions between bands are smeared by 0.1 eV, and their lifetimes, which would smooth peaks and dips, are left out.", "A reflectance is a flat surface's at normal incidence, and the colour is that of its mirror reflection in daylight. They and ε are means over polarisations. The film is free-standing and has that mean ε, and the sunlight is AM1.5G. The sphere is far smaller than the wavelength, and a value for a range is a mean over photon energy.", "r²SCAN puts the filled d bands of Ag too high, so any transitions from them begin too low, in a true metal by some tenths of an eV.", "The lowest plasmon is taken as the first energy at which ε₁ rises through zero with an ε₂ under 2, or under 5 if that zero is sharp. The strongest peak of energy loss can lie far higher. Over 8 eV ε₁ often grazes zero, so the plasmon can be many eV wide, and another zero could have counted. Its energy hasn't been tested against measurement."], "structure": {"cell": {"a": 5.48, "b": 9.196, "c": 9.005}, "sites": [["Y", "2a", 0, 0, 0], ["Ag", "2b", 0, 0.5, 0.2854], ["Ag", "8e", 0.2488, 0.2586, 0.7444], ["Al", "2a", 0, 0, 0.3544], ["Al", "2a", 0, 0, 0.6482], ["Al", "2b", 0, 0.5, 0.7201], ["Al", "4d", 0, 0.2863, 0.4928], ["Al", "4d", 0, 0.3533, 0.0024]], "relaxed_in": "r²SCAN", "starting_structure": "a calculated one from the Alexandria database"}, "values": {"unscreened_plasma_energy_of_free_electrons_eV": 4.6, "least_unscreened_plasma_energy_over_polarisations_eV": 4.07, "polarisation_of_plasmon_and_onset": "along a", "lowest_plasmon_eV": 12.97, "interband_onset_eV": null, "reflectance_percent": {"450 nm": 65, "550 nm": 62, "633 nm": 63, "650 nm": 62}, "permittivity_at_633_nm": {"ε1": -2.6, "ε2": 32}, "interband_ε2": {"0.5 eV": 69, "0.75 eV": 47, "1 eV": 32, "1.25 eV": 31, "1.5 eV": 30, "2 eV": 31, "3 eV": 20, "5 eV": 4.3}, "plasmonic_quality_−ε1/ε2_at_633_nm": 0.08, "colour_CIELAB": {"L*": 83, "a*": 1, "b*": -2, "C*": 2}, "sunlight_absorbed_by_an_opaque_piece_percent": 36, "daylight_through_a_10_nm_film_percent": 14, "width_of_hyperbolic_range_eV": 0.0, "absorption_of_a_small_sphere_in_water_um2_per_um3": {"400 to 700 nm": 9.8, "700 to 1350 nm": 4.3}, "mean_interband_ε2_from_800_to_2500_nm": 39}, "ground_state": {"method": "r²SCAN", "program": "dft", "energy_above_hull_meV_per_atom": 7, "magnetic_order": "none"}, "notes_on_the_results": {"notes": ["The free electrons' plasma energy is 4.60 eV (5.1 along a, 4.5 along b and 4.1 along c). The plasmon is given for light polarised along a, where the crystal conducts best. With the transitions between bands, the lowest plasmon lies at 12.97 eV, where that polarisation's ε₁ rises through zero and ε₂, with the free electrons' part, is 1.0.", "For light polarised along a, the ε₂ of the transitions between bands is already over 1 at 0.3 eV, the lowest energy that is looked at, so no onset is given. A clear window, in which it stays under 1 just above the plasmon, is looked for only where the plasmon lies under 5 eV.", "At 633 nm, by axis, ε is −9.3 + 32i along a, 0.08 + 29i along b and 1.4 + 35i along c. Depending on the polarisation, it reflects 66% along a, 60% along b and 62% along c, a contrast of 7 points by the unrounded values.", "The absorption of a small sphere of it in water has no strong, clear peak between 0.5 and 5 eV, but rises to 103 μm² per μm³ by 5 eV. The sphere's plasmon needs ε₁ near −3.5 and a small ε₂.", "From 1.05 eV to 2.14 eV, ε₁ is negative for one polarisation and positive for another. But to count as hyperbolic it has to be larger in size than ε₂ in both, and no such range is 0.05 eV wide. Within that stretch it comes nearest at 1.16 eV, where ε is −6.2 + 37i along a, −4.6 + 29i along b and 5.1 + 29i along c."]}, "run_times": {"this_property": ["r²SCAN single point with independent-particle optics (13 atoms, 256 k-points, 128-point k-mesh for the optics, 137 bands, k·p interpolation between the k-points): 2.0 min on 4 vCPUs (AMD EPYC)."]}}